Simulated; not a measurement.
{"formula": "Cs2NaYCl6", "space_group": "Fm-3m", "property": "Seebeck coefficient against doping and temperature", "of": {"carriers": "electrons"}, "method": {"name": "Boltzmann equation at a constant relaxation time, on r²SCAN's bands with spin–orbit coupling and without rVV10", "program": "The DFT code and BoltzTraP2 26.3.1", "known_error": "In our only tests with gaps over 1 eV in r²SCAN, on three oxides and TiCoSb, whose gaps reach 2.2 eV, it fell short of all 14 measured coefficients, typically by a third."}, "notes": ["BoltzTraP2 interpolated the bands from 29 k-points that symmetry leaves distinct, and misses further points near the edges by about 1 meV.", "Each mass is that of one parabolic band with as many electrons and the same conductivity or Seebeck coefficient.", "While one sign of carrier conducts, the coefficient depends on how the relaxation time changes with energy, and not on its length. The second set of values has scattering in proportion to the density of states, which in doped crystals missed measurements by more, nearly always falling short, and sometimes had the wrong sign.", "Doping only moves the Fermi level in the static crystal's bands, which is crude at 10²¹ per cm³. Phonon drag and polarons are left out, and whether the crystal can be so doped or so heated isn't calculated.", "The remaining notes are on the crystal's structure and ground state.", "The gap of a halide in r²SCAN+rVV10 is typically 25 to 35% too narrow, by our tests."], "caution": "Some of these results are doubtful; see the notes after them.", "values": {"net_doping_per_cm3": [1e+18, 1e+19, 1e+20, 1e+21], "seebeck_coefficient_microvolt_per_K": {"300 K": [-660, -463, -272, -115], "600 K": [-757, -559, -362, -174], "900 K": [-798, -599, -401, -206]}, "seebeck_coefficient_with_scattering_by_density_of_states_microvolt_per_K": {"300 K": [-573, -376, -190, -53], "600 K": [-683, -485, -289, -112], "900 K": [-742, -544, -347, -158]}, "conductivity_over_relaxation_time_1e18_per_ohm_m_s": {"300 K": [0.015, 0.15, 1.4, 13], "600 K": [0.011, 0.11, 1.1, 10], "900 K": [0.0086, 0.086, 0.85, 7.8]}, "fermi_level_above_the_conduction_band_bottom_eV": {"300 K": [-0.13, -0.07, 0.0, 0.09], "600 K": [-0.33, -0.21, -0.09, 0.05], "900 K": [-0.55, -0.38, -0.19, 0.0]}, "conductivity_mass_in_electron_masses": {"300 K": [1.9, 1.9, 2.0, 2.2], "600 K": [2.5, 2.5, 2.5, 2.8], "900 K": [3.3, 3.3, 3.3, 3.6]}, "seebeck_mass_in_electron_masses": {"300 K": [3.6, 3.7, 3.8, 4.3], "600 K": [3.9, 3.9, 3.9, 3.8], "900 K": [3.5, 3.5, 3.5, 3.4]}, "highest_power_factor_over_relaxation_time_1e10_W_per_m_K2_s": {"300 K": 17, "600 K": 30, "900 K": 33}, "doping_at_that_power_factor_per_cm3": {"300 K": 8e+20, "600 K": 1e+21, "900 K": 1e+21}, "seebeck_coefficient_at_that_power_factor_microvolt_per_K": {"300 K": -130, "600 K": -176, "900 K": -206}, "gap_of_these_bands_eV": 5.58}, "structure": {"cell": {"a": 10.64}, "sites": [["Cs", "8c", 0.25, 0.25, 0.25], ["Na", "4a", 0, 0, 0], ["Y", "4b", 0.5, 0.5, 0.5], ["Cl", "24e", 0.254, 0, 0]], "relaxed_in": "r²SCAN+rVV10", "starting_structure": "a measured one from the Crystallography Open Database"}, "ground_state": {"method": "r²SCAN+rVV10", "program": "dft", "energy_above_hull_meV_per_atom": 0, "magnetic_order": "none"}, "notes_on_the_results": {"notes": ["The bands have a gap of 5.58 eV, against a gap of 5.62 eV without spin–orbit coupling.", "Within 0.3 eV of their bottom, the conduction bands have minima at Γ (one valley, shared by 2 bands) and at Γ (one valley, 0.05 eV higher).", "The highest power factor is sought among the dopings of 10¹⁷ to 10²¹ per cm³ that give the coefficient the carriers' own sign, and leave the Fermi level within 0.5 eV of the gap. At 900 K it is still rising at one of those limits."]}, "run_times": {"this_property": ["r²SCAN single point, 2 runs (10 atoms): 5 s (3×3×3 k-mesh) and 6 s (5×5×5 k-mesh) on 4 vCPUs.", "r²SCAN single point with band energies, 2 runs (10 atoms, 3×3×3 k-mesh): 6 s (bands at 2 k-points) and 7 s (bands at 20 k-points) on 4 vCPUs (AMD EPYC).", "r²SCAN+SOC single point with band energies, 2 runs (10 atoms, 3×3×3 k-mesh): 6 s (bands at 10 k-points) and 18 s (bands at 39 k-points) on 16 vCPUs (Intel Xeon).", "BoltzTraP2, band interpolation and Boltzmann transport (10 atoms, 15 bands, 29 irreducible k-points): 6 s on 4 vCPUs (Intel Xeon).", "BoltzTraP2, band interpolation and search for valleys (10 atoms, 15 bands, 29 irreducible k-points): 2 s on 4 vCPUs (Intel Xeon).", "Together these used 8.5 vCPU-minutes."]}}